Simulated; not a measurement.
{"formula": "SrSnV2O8", "space_group": "C2/c", "property": "point defect", "of": {"defect": "F on O's site", "site": ["O", "8f", 0.0396, 0.2804, 0.087]}, "method": {"name": "r²SCAN supercell at one k-point, searched from several starting structures in PBEsol, corrected for its size, and set against HSE06's band edges", "program": "VASP 6.6.1, with our DFT code for the band edges and the permittivity, and pydefect 0.10.1 for the correction"}, "notes": ["Only the nearest neighbours are listed, so longer bonds may be left out. In such a compound of V, HSE06's gap may be too wide as well as too narrow, and the levels' depths err with it. The edges' error also passes into the formation energies of charged states, and of those with a shallow or localised carrier.", "The remaining notes are on the crystal's structure and ground state.", "In our tests on thirteen oxides of pentavalent V, the gap in r²SCAN was from 13% narrower than the measured one to 30% wider, and more often wider."], "caution": "Some of these results are doubtful; see the notes after them.", "structure": {"cell": {"a": 16.718, "b": 5.669, "c": 8.583, "beta": 118.91}, "sites": [["Sr", "4e", 0, 0.6724, 0.25], ["Sn", "4c", 0.25, 0.25, 0], ["V", "8f", 0.1404, 0.2327, 0.2611], ["O", "8f", 0.0396, 0.2804, 0.087], ["O", "8f", 0.1375, 0.0408, 0.8557], ["O", "8f", 0.1589, 0.4722, 0.4033], ["O", "8f", 0.2254, 0.2254, 0.2083]], "relaxed_in": "r²SCAN", "starting_structure": "a guess, made by putting other elements into another crystal's structure, and relaxing or resizing it with learned potentials"}, "values": {"host_band_gap_eV": 4.86, "stable_charges": [1, 0], "transition_levels": [{"charges": "+1/0", "above_valence_band_eV": 3.36, "below_conduction_band_eV": 1.5}], "formation_energy_with_fermi_level_at_valence_band_top_eV": {"+1": -2.12, "0": 1.24}, "formation_energy_with_fermi_level_in_mid_gap_eV": 0.3, "growth_for_these_energies": {"favours_the_defect": "most", "chemical_potentials_from_elements_at_0_K_eV": {"F": -3.17, "O": -1.64}, "in_equilibrium_with": ["solid SnO₂ from the Materials Project", "solid SrF₂ from the Materials Project", "solid SrV₄O₁₀ from the Materials Project"]}, "unpaired_electrons": {"+1": 0, "0": 1}, "capture_of_a_carrier": {"charge_before": 0, "captures": "hole", "zero_phonon_line_eV": 3.36, "relaxation_energy_eV": 1.06, "mean_phonon_energy_meV": 83, "huang_rhys_factor": 12.8, "classical_barrier_to_nonradiative_capture_eV": 1.25, "emission_peak_if_radiative_eV": 2.3, "emission_width_at_300_K_eV": 0.73}}, "ground_state": {"method": "r²SCAN", "program": "our DFT code", "energy_above_hull_meV_per_atom": 0, "magnetic_order": "none"}, "notes_on_the_results": {"notes": ["Charges from +1 to −1 were calculated, in a supercell of 96 atoms whose images lie 10.3 Å apart. There, at one mean-value k-point, away from Γ, VASP relaxed twelve defect structures with PBEsol, and then, with r²SCAN, the best at each charge that the defect held. A relaxation stops, often at its first step in the second functional, once it is predicted to gain under 4 meV more in the first or 8 meV in the second, and that gain is counted. One that runs out of steps may have up to 50 meV left. The size correction (after Kumagai and Oba) uses a static permittivity of 7.3 to 10.4 by axis. Of three sites it is on the one that is lowest at a charge of +1, by 0.30 and 0.30 eV in PBEsol. Its other charges were started only there, and on another site its levels may differ. Of the four sites that O has, only three were calculated.", "Aligned by the mean electrostatic potential, HSE06's valence-band top lies 0.72 eV below r²SCAN's, and its conduction-band bottom 0.49 eV above r²SCAN's, whose gap is 3.65 eV with the supercell's settings. These values leave out spin–orbit coupling, which hardly changes the ground state's gap. Unless it is said below, a deep level stays put while those edges move, so its depth changes by that edge's shift.", "At a charge of +1, it has 1 V at 1.78 Å, where O had 1 V at 1.65 Å. At a charge of 0, with one unpaired electron and 88% of the atoms' spin on one V, it has 1 V at 1.85 Å and 1 Sr at 2.63 Å, where O had 1 V at 1.65 Å and 1 Sr at 2.65 Å.", "At a charge of 0 the defect can capture a hole from the valence-band top, which frees 3.36 eV. The atoms then move, by 2.6 amu^½ Å in mass-weighted distance, and give 1.06 eV to phonons, so the emission peaks at 2.30 eV. Of that relaxation, 0.28 eV is the correction for the cell's size, mostly for the ions' polarisation beyond it. The motion and its forces are only those within the cell. By the forces that set off that motion, the phonons' mean energy is 83 meV, and so the Huang–Rhys factor is 13. That makes the band 0.70 eV wide at half its height in the cold, and 0.73 eV at 300 K. The two states' parabolas cross 1.2 eV up, which is the classical barrier to capture without light. Any error in HSE06's gap passes into these energies. Stiff modes rule the phonons' mean energy, so the Huang–Rhys factor is a lower bound. The hole is taken from its band's edge, though by this method it first traps itself in this crystal, by 0.51 eV, which would lower the zero-phonon line by as much. In our tests in GaN, this method's emission peaks were 0.15 to 0.9 eV too low.", "These numbers aren't settled, and are only for information. With the Fermi level at the valence-band top, the formation energy came out at 7.25 eV at a charge of −1.", "F₂ and O₂ are taken as no richer than at 1000 K and 1 bar, and all else is at 0 K. With the Fermi level less than 2.12 eV above the valence-band top its energy is below zero, so it would form until it had pushed the Fermi level back."], "on_the_method": {"known_error": "Twenty donors' levels were 0.15 eV from measured ones on average, but the seven deeper than 0.1 eV were 0.4 off and the worst 1.4; formation energies were 0.5 eV off for Schottky and Frenkel pairs, nearly all in halides, and a like calculation of neutral oxygen vacancies was 0.8 eV off."}}, "run_times": {"this_property": ["Our DFT code, HSE06 single point with band energies (24 atoms, 16 k-points, bands at 2 k-points): 61 s on 16 vCPUs (Intel Xeon).", "Our DFT code, r²SCAN single point with band energies (24 atoms, 60 k-points, bands at 4 k-points): 9 s on 16 vCPUs (Intel Xeon).", "Our DFT code, r²SCAN DFPT Γ-point phonons, permittivity and Born charges with their ground state (24 atoms, 24 k-points, further k-points of its own for the field's response): 54 s on 16 vCPUs (Intel Xeon).", "pydefect, finite-size charge corrections, 13 runs: 2 to 4 s each on 4 vCPUs (AMD EPYC), summing to 34 s.", "Its runs, timed or not, include those on the perfect crystal, and any on an element, but not those behind its hull of competing phases."]}}